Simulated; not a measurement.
{"formula": "La2CuSe", "space_group": "Cmcm", "property": "orbital make-up of the electronic states", "method": {"name": "r²SCAN+rVV10, with Löwdin's projections of the states", "program": "our DFT code", "known_error": "In our tests on 61 crystals, our DFT code and VASP agreed within 0.05 eV on a centre and 1 point on a share nine times in ten, but another choice of orbitals often changes a share by 10 to 60% of itself, and typically moves a centre by 0.1 eV, or by 0.3 for an early metal's d and 0.7 for a metal's p."}, "notes": ["Our DFT code projects the states on free atoms' orbitals, made orthogonal by Löwdin's method, and our own script averages over energy, so counts and shares are approximate.", "A shell's centre is the mean energy of the middle 80% of its filled states, over all its element's atoms, and its marks are the means around their 10% and 90% points. Its count includes its share of the bonds, so a formally empty shell has one too.", "Energies are from the Fermi level, and states are counted down to −12 eV, or −17 for La 5d and Se 4p. A shell may have gaps between its marks, so its centre is a mean and needn't be a level. Weight in a distant band can pull a mark far out, and the centre too.", "Densities of states are of both spins, and are converged to about 5%, except beside narrow peaks and in dips. Those at the Fermi level are averaged over about 0.1 eV, so beside a steep edge they take in its tail.", "The rest of the states lies in shells that aren't named, such as most elements' outer s, or in no orbital, as between the atoms. Most metals' empty p shells aren't projected on, so their neighbours' counts and shares take in part of that weight.", "The d shell of La is wide enough to take in part of the neighbours' states, so its weight in the filled states and at the Fermi level can be too high.", "The f shell of La is empty in the free atom, so its count is mixed in from other states, and its weight in the filled states and at the Fermi level depends much on the projection.", "These states are calculated without spin–orbit coupling, which would split Se 4p."], "values": {"filled_shells": {"La 5d": {"electrons_per_atom": 2.2, "centre_eV": -2.26, "lower_mark_eV": -5.9, "upper_mark_eV": -0.2}, "La 4f": {"electrons_per_atom": 0.2, "centre_eV": -2.09, "lower_mark_eV": -4.4, "upper_mark_eV": -0.1}, "Cu 3d": {"electrons_per_atom": 9.7, "centre_eV": -3.17, "lower_mark_eV": -3.6, "upper_mark_eV": -2.6}, "Se 4p": {"electrons_per_atom": 4.4, "centre_eV": -4.34, "lower_mark_eV": -5.2, "upper_mark_eV": -3.6}}, "states_at_the_fermi_level_per_eV_per_atom": 0.86, "mean_states_per_eV_per_atom_in_ranges_from_the_fermi_level": {"−1.5 to 0 eV": 0.5, "−0.3 to 0 eV": 0.83, "0 to 0.3 eV": 0.9, "0 to 1.5 eV": 1.02}, "shares_at_the_fermi_level_percent": {"La 5d": 65, "La 4f": 8, "Se 4p": 3, "Cu 3d": 3, "the rest": 21}, "states_at_the_fermi_level_per_eV_per_atom_of_its_element": {"La 5d": 1.12, "La 4f": 0.15, "Cu 3d": 0.091, "Se 4p": 0.1}}, "structure": {"cell": {"a": 4.102, "b": 23.912, "c": 4.403}, "sites": [["La", "4c", 0, 0.0636, 0.25], ["La", "4c", 0, 0.3167, 0.25], ["Cu", "4c", 0, 0.4668, 0.25], ["Se", "4c", 0, 0.1906, 0.25]], "relaxed_in": "r²SCAN+rVV10", "starting_structure": "a calculated one from the Alexandria database"}, "ground_state": {"method": "r²SCAN+rVV10", "program": "our DFT code", "energy_above_hull_meV_per_atom": 64, "magnetic_order": "none"}, "notes_on_the_results": {"notes": ["Within 1.5 eV of the Fermi level the density of states, per eV and atom and averaged over about 0.1 eV, is highest (2.19) at the upper end of that range. Within 1.5 eV of the Fermi level it is lowest (0.062) at the lower end of that range."]}, "run_times": {"this_property": ["Our DFT code, r²SCAN+rVV10 single point with density of states (8 atoms, 648 k-points, 3,840-point k-mesh for the density of states): 58 s on 16 vCPUs (AMD EPYC)."]}}